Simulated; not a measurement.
{"formula": "Ba7Zr(BO3)6", "space_group": "R-3", "property": "relaxed structure and formation energy", "method": {"name": "r²SCAN", "program": "dft", "known_error": "On oxides and halides in our tests, it missed measured formation enthalpies by 0.07 eV per atom and volumes by 1% on average. Its competing phases and elements may have used any of our builds. Put on one zero, their energies agreed within 0.13 meV per atom in nine of ten, but about one magnetic run in fifty ended in another state."}, "notes": ["A learned potential took the relaxation's first steps, and DFT finished it. No distortion of lower symmetry was looked for, except any that an order of spins or orbitals brings, so the crystal may be unstable against one.", "The hull is built from a list of measured and predicted phases of these elements, in the same method. Most of those were relaxed by a learned potential and then loosely by DFT, which in a few left the potential's cell as it was.", "In our tests the cohesive energies of 22 transition metals missed by 0.4 eV per atom on average, and a compound carries its elements' errors in proportion.", "A label such as Ba1 counts that element's sites, in the structure's order.", "Our list of phases has no other structure of this formula, so none was compared.", "The gap in r²SCAN is typically 20 to 30% too narrow, by our tests."], "values": {"formation_energy_eV_per_atom": -3.091, "energy_above_hull_meV_per_atom": 0, "cohesive_energy_eV_per_atom": 6.47, "band_gap_eV": 4.57, "gap_is_direct": false, "least_direct_gap_eV": 4.63, "density_g_per_cm3": 4.82, "volume_Å3_per_atom": 15.12, "magnetic_order": "none", "dimensions_of_bonding": 3, "is_polar": false, "nearest_neighbours_Å": {"B–O": 1.37, "Zr–O": 2.1, "Ba–O": 2.61}, "neighbours": {"Ba1": "6 O at 2.67 Å [BaO₆ octahedron, angles 87 to 93°]", "Ba2": "9 O at 2.61 to 3.21 Å", "Zr": "6 O at 2.10 Å [ZrO₆ octahedron, angles 86 to 94°]", "B": "3 O (2 at 1.37 and 1 at 1.42 Å)", "O1": "1 B at 1.37 Å and 4 Ba (3 at 2.78 to 2.86 and 1 at 3.21 Å)", "O2": "1 B at 1.42 Å, 1 Zr at 2.10 Å (B–O–Zr 143°) and 3 Ba (1 at 2.85, 1 at 3.00 and 1 at 3.09 Å)", "O3": "1 B at 1.37 Å and 3 Ba (1 at 2.61, 1 at 2.67 and 1 at 2.70 Å)"}, "shortest_distances_of_other_pairs_Å": {"Ba–B": 3.15, "Ba–Zr": 3.68}, "lowest_mixture_of_other_formulas": [{"formula": "Ba3(BO3)2", "space_group": "C2/c", "share_of_atoms": 0.688, "formation_energy_eV_per_atom": -3.026, "structure_is_from": "our own calculations"}, {"formula": "BaZr(BO3)2", "space_group": "R-3c", "share_of_atoms": 0.312, "formation_energy_eV_per_atom": -3.179, "structure_is_from": "the Materials Project"}], "energy_above_that_mixture_meV_per_atom": -17}, "structure": {"cell": {"a": 13.146, "c": 9.697}, "sites": [["Ba", "3a", 0, 0, 0], ["Ba", "18f", 0.0396, 0.4667, 0.309], ["Zr", "3b", 0, 0, 0.5], ["B", "18f", 0.0583, 0.1952, 0.248], ["O", "18f", -0.0032, 0.7459, 0.7961], ["O", "18f", 0.0382, 0.1495, 0.3839], ["O", "18f", 0.0443, 0.8656, 0.1677]], "relaxed_in": "r²SCAN", "before_relaxation": {"source": "a guess, made by putting other elements into another crystal's structure, and relaxing or resizing it with learned potentials", "space_group": "R-3", "cell": {"a": 13.147, "c": 9.681}, "sites": [["Ba", "3a", 0, 0, 0], ["Ba", "18f", 0.0387, 0.4649, 0.3103], ["Zr", "3b", 0, 0, 0.5], ["B", "18f", 0.0562, 0.1942, 0.2481], ["O", "18f", 0.0005, 0.7488, 0.7972], ["O", "18f", 0.0373, 0.1496, 0.3844], ["O", "18f", 0.0459, 0.8669, 0.1678]]}}, "notes_on_the_results": {"notes": ["Through its 6 O, Ba1 shares corners with 12 Ba (Ba–O–Ba 109 to 130°) and 6 B. Through its 9 O, Ba2 shares faces with 2 Ba and 1 Zr, edges with 5 Ba and 3 B, and corners with 6 Ba and 3 B. Through its 6 O, Zr shares faces with 6 Ba, and corners with 6 B. Through its 3 O, B shares edges with 3 Ba, and corners with 4 Ba and 1 Zr.", "The formation energy is relative to bcc Ba, ω-Zr (lower in r²SCAN than its usual form), α-rhombohedral B and O₂ molecules.", "The relaxed crystal is itself among the listed phases, one built by analogy with a form of Ba₇SnB₆O₁₈.", "No moments survive from a start with parallel spins.", "The band gap is indirect, from a point near k = (0.13, 0.5, 0.16) to Γ. The least direct gap lies at Γ. Here k is in the reciprocal axes of the conventional cell."]}, "run_times": {"relaxation_and_ground_state": ["The learned potential PET-MAD, first guess at the structure, which DFT may not use (32 atoms): 16 s on 4 vCPUs (AMD EPYC).", "r²SCAN single point, 2 runs (32 atoms): 11 s (3×3×3 k-mesh, spin-polarised) and 11 s (100 k-points) on 16 vCPUs (AMD EPYC).", "r²SCAN relaxation (32 atoms, 3×3×3 k-mesh, 6 steps): 13 s on 16 vCPUs (AMD EPYC).", "r²SCAN single point with band energies, 3 runs (32 atoms, 3×3×3 k-mesh): from 10 s (bands at 22 k-points) to 14 s (bands at 47 k-points) on 16 vCPUs (AMD EPYC), summing to 36 s.", "Together these used 20 vCPU-minutes."]}}